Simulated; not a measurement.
{"formula": "C11H11F3O4", "space_group": "C2", "property": "spin–orbit splittings at the band edges", "method": {"name": "r²SCAN with spin–orbit coupling", "program": "dft", "known_error": "In our tests on 11 semiconductors with no atom heavier than tellurium, r²SCAN's split-off energies were typically 5% under the measured ones (in Carrier and Wei, arXiv:cond-mat/0403409), while its gaps are usually too narrow, and its spin splittings have had only one test against measurement (Sakano et al., arXiv:1205.3005)."}, "notes": ["The bands, and so the gap, were made self-consistent with spin–orbit coupling, with no atom moved.", "Coordinates of k are in the reciprocal axes of the conventional cell.", "The remaining notes are on the crystal's structure and ground state.", "In a crystal of molecules, the gap in r²SCAN+rVV10 was typically 35 to 45% narrower than by G₀W₀ in our tests."], "values": {"r²SCAN_gap_without_the_coupling_eV": 4.1, "r²SCAN_gap_with_the_coupling_eV": 4.1, "valence_top_at": "near k = (0.04, 0.54, −0.04)", "conduction_bottom_at": "zone-boundary point k = (0.5, 0.5, −0.5)", "valence_spin_splitting_meV": 0, "conduction_spin_splitting_meV": 0, "conduction_spin_splitting_coefficient_α_eV_Å": "under 0.05"}, "structure": {"cell": {"a": 13.151, "b": 4.75, "c": 16.198, "beta": 98.05}, "sites": [["C", "4c", 0.0359, 0, 0.3907], ["C", "4c", 0.054, 0.8067, 0.3305], ["C", "4c", 0.1163, 0.2333, 0.8325], ["C", "4c", 0.1174, 0.1668, 0.4244], ["C", "4c", 0.1409, 0.7443, 0.1471], ["C", "4c", 0.1485, 0.7718, 0.3029], ["C", "4c", 0.1603, 0.5827, 0.2304], ["C", "4c", 0.1999, 0.0117, 0.844], ["C", "4c", 0.207, 0.5814, 0.0928], ["C", "4c", 0.2132, 0.138, 0.3986], ["C", "4c", 0.2292, 0.9419, 0.339], ["H", "4c", 0.0077, 0.5785, 0.1033], ["H", "4c", 0.0391, 0.0194, 0.5897], ["H", "4c", 0.0216, 0.0922, 0.906], ["H", "4c", 0.0614, 0.1769, 0.7779], ["H", "4c", 0.1071, 0.4037, 0.2287], ["H", "4c", 0.1264, 0.3386, 0.007], ["H", "4c", 0.1484, 0.4383, 0.8204], ["H", "4c", 0.1668, 0.8116, 0.8606], ["H", "4c", 0.1704, 0.9583, 0.1562], ["H", "4c", 0.1952, 0.4238, 0.6796], ["H", "4c", 0.2263, 0.7071, 0.0406], ["O", "4c", 0.0369, 0.7683, 0.1131], ["O", "4c", 0.0647, 0.2616, 0.9042], ["O", "4c", 0.1578, 0.3258, 0.0651], ["O", "4c", 0.2369, -0.0199, 0.7648], ["F", "4c", 0.0259, 0.6452, 0.7033], ["F", "4c", 0.1054, 0.3564, 0.4833], ["F", "4c", 0.2103, 0.8062, 0.5678]], "relaxed_in": "r²SCAN+rVV10", "starting_structure": "a measured one from the Crystallography Open Database"}, "ground_state": {"method": "r²SCAN+rVV10", "program": "dft", "energy_above_hull_meV_per_atom": 300, "magnetic_order": "none"}, "notes_on_the_results": {"notes": ["Without the coupling, neither edge is a threefold level that lies clear of the other bands, so no split-off energy is given.", "Spins at the valence edge: the band's two branches lie within 1 meV of each other. The edge is a valley away from the k-points at which time reversal makes them meet, so it has no linear coefficient.", "Spins at the conduction edge: the band's two branches lie within 1 meV of each other. Near the zone-boundary point k = (0.5, 0.5, −0.5) they have no splitting that is linear in k, or one with a coefficient under 0.05 eV Å.", "The remaining notes are on the crystal's structure and ground state.", "Its volume ends 6% smaller than in the measured structure from which it began. The calculation leaves out thermal and zero-point expansion."]}, "run_times": {"this_property": ["r²SCAN single point, 2 runs (58 atoms): 14 s (25 k-points) and 36 s (96 k-points) on 16 vCPUs (Intel Xeon).", "r²SCAN single point with band energies, 3 runs (58 atoms, 25 k-points): from 15 s (bands at 15 k-points) to 59 s (bands at 46 k-points) on 16 vCPUs (Intel Xeon), summing to 1.8 min.", "r²SCAN+SOC single point with band energies (58 atoms, 25 k-points, with a search for the band edges over many further k-points): 4.5 min on 16 vCPUs (Intel Xeon).", "Together these used 1.9 vCPU-hours."]}}